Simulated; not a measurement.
{"fragment": "CCHCHCC", "formula": "C5H2", "face": "Ir(100)", "about": "Part of a network of reactions for the thermal atomic layer deposition of Ir on itself. The slab was cut from the crystal at rev-vdW-DF2's lattice (a = 3.859 Å), and is 7.7 Å thick, with its lowest 60% of atoms held. In rev-vdW-DF2 its surface energy is 22% above that of the lowest face that was tried, (111). In rev-vdW-DF2's tests of this slab with Cl, CO and an adatom, a finer k-mesh than the energies' moved an energy of adsorption by up to 0.009 eV (0.5%), a wider cell (where the site was the same) by 0.02 eV (0.9%), and more held layers by 0.06 eV (3.3%), where the percentages are of those energies' mean size. This face is as it was cut. A real clean Ir(100) takes on a denser, nearly hexagonal top layer, which many adsorbates undo, and which wasn't calculated.", "method": "Plane-wave PAW DFT. rev-vdW-DF2 made the structures and vibrations, from starts that learned potentials proposed, and r²SCAN+rVV10, optB88-vdW and RPBE are single points on those structures. optB88-vdW is close kin to rev-vdW-DF2, so their agreement shows little, and RPBE has no dispersion, so it binds large fragments too weakly. A star marks what is adsorbed. Each fragment is alone in its cell on a clean face, where a film that grows is crowded and rough. Energies are electronic, with no zero-point energy unless they say so. The slab is Ir80, with its lowest 48 atoms held, in a cell of 1.19 nm² by 25 Å, with a dipole correction. Its k-mesh is 2×2 shifted for structures and 3×3 shifted for energies, which are extrapolated from a Gaussian smearing of 0.2 eV. Each energy had a search for lower electronic states. rev-vdW-DF2's also tested for a magnet, and the other methods have spin only where it found one. Free molecules and solids were relaxed in rev-vdW-DF2 too, in cells and meshes of their own, and each method has one cutoff for them and the slab. Atoms count as bonded within 1.22 times the sum of their covalent radii plus 0.1 Å, and hollows of different stacking aren't told apart. Wavenumbers are with the slab held still, so by the reduced mass the stretch of a bond to one of its atoms is too low, by up to about half where that atom is much the lighter.", "search": "The learned potential PET-MAD relaxed 112 starts, which were made by docking it at random sites. It then tried 96 changes to the lowest. Another learned potential relaxed 144 more starts. DFT relaxed 5 of the proposed structures.", "known_errors": ["Against 9 binding energies of H, O and small molecules on Ru, Rh and Ir, derived from measurements, the mean absolute error was 0.33 eV (29% of the mean size) in rev-vdW-DF2, 0.49 (43%) in r²SCAN+rVV10, 0.33 (29%) in optB88-vdW and 0.29 (25%) in RPBE. In rev-vdW-DF2, all of them were too strong. RPBE's error is mostly that of NH₃ and two alkanes, which it binds too weakly or not at all. In rev-vdW-DF2, 7 differences between them of over 0.2 eV (0.61 on average) were 25% off, and 100% had the right sign. So rev-vdW-DF2 missed our pass mark (0.2 eV and 25%, with differences under 50% off and 85% right in sign). Trends between faces are barely tested. No measured case had a halogen, a precursor or a large ligand, or was on Mo or a compound.", "A random 75 early fragments were searched again, about three times as hard and from another seed. In rev-vdW-DF2 that found a state over 0.1 eV lower (3% of a mean formation energy) in 6 of them, by at most 0.8 eV. The larger ones among them had had about 50 to 65 starts on PET-MAD, where later ones have 112."], "first_starts_that_became_something_else_on_PET-MAD": {"CHCCHCC*": 2, "cyclo[C(C)CCHCH]*": 2, "cyclo[CCCCHCH]*": 2, "CCHCCC* + H*": 2, "others": 2}, "formation_energy_eV": {"reaction": "5 CH4(g) → CCHCHCC* + 9 H2(g)", "rev-vdW-DF2": 4.91, "r²SCAN+rVV10": 5.33, "optB88-vdW": 5.08, "RPBE": 6.63, "range": "1.72 eV, 31% of their mean size (0.42 eV without RPBE)", "signs": "agree"}, "in_rev-vdW-DF2": {"bonded": "C to 2 Ir (×3); C to 1 Ir (×2)", "bonds_to_the_slab_Å": {"C1–Ir(s)": [1.98, 2.0], "C2–Ir(s)": [2.04, 2.17], "C3–Ir(s)": [2.19], "C5–Ir(s)": [2.31], "C7–Ir(s)": [1.86, 2.03]}, "own_bonds_Å": {"C1–C2": 1.43, "C2–C3": 1.44, "C3–H4": 1.09, "C3–C5": 1.47, "C5–H6": 1.09, "C5–C7": 1.4}, "bader_charge_e": -0.75, "bader_charges_e": {"C1": -0.29, "C2": -0.24, "C3": -0.05, "H4": 0.08, "C5": -0.03, "H6": 0.1, "C7": -0.33}, "work_function_eV": {"clean": 5.81, "with_it": 5.21}, "d_band_centre_of_the_bonded_atoms_when_clean_eV": -2.02, "largest_move_of_a_slab_atom_Å": 0.18, "wavenumbers_cm-1": "183 269 333 367 412 449 467 500 510 589 694 782 867 935 1067 1194 1228 1329 1389 3046 3060", "poses_and_their_eV_above_it_on_the_structures_mesh": [["C to 2 Ir (×3); C to 1 Ir (×2)", 0.0], ["C to 2 Ir (×2); C to 1 Ir (×2); C to 3 Ir", 0.04], ["C to 2 Ir (×3)", 0.16], ["C to 2 Ir (×3)", 0.28], ["C to 4 Ir (×2); C to 1 Ir", 0.39]], "structure_Å": "C1 0.00 0.00 1.20; C2 0.05 -1.39 1.51; C3 -0.93 -2.22 2.16; H4 -1.61 -1.75 2.88; C5 -0.84 -3.69 2.19; H6 -1.36 -4.21 3.00; C7 0.11 -4.36 1.40; Ir(s) -1.39 0.92 0.10; Ir(s) 1.37 0.92 0.10; Ir(s) -1.52 -1.82 0.08; Ir(s) 1.43 -1.83 0.08; Ir(s) -1.47 -4.56 0.15; Ir(s) 1.44 -4.57 0.12"}, "run_times": ["a search for a fragment's poses with the learned potential PET-MAD (87 atoms): 648 s on 16 vCPUs (AMD EPYC).", "relaxations with a learned potential, and not DFT (87 atoms): 24 s on one shared H100.", "rev-vdW-DF2 relaxation of a slab, 6 runs (80 to 87 atoms): 58 to 388 s each on 16 vCPUs (AMD EPYC, Intel Xeon).", "rev-vdW-DF2 single point on a slab, with a search for lower electronic states, 4 runs (80 to 87 atoms): 29 to 747 s each on 16 vCPUs (AMD EPYC, Intel Xeon).", "r²SCAN+rVV10 single point on a slab, with a search for lower electronic states, 2 runs (80 to 87 atoms): 193 to 413 s each on 16 vCPUs (AMD EPYC, Intel Xeon).", "optB88-vdW single point on a slab, with a search for lower electronic states, 2 runs (80 to 87 atoms): 49 to 63 s each on 16 vCPUs (AMD EPYC).", "RPBE single point on a slab, with a search for lower electronic states, 2 runs (80 to 87 atoms): 56 to 67 s each on 16 vCPUs (AMD EPYC).", "rev-vdW-DF2 force constants of an adsorbate by finite differences in the DFT code, 2 runs (87 atoms): 418 to 563 s each on 16 vCPUs (AMD EPYC)."]}